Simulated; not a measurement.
{"material": "P-3m1 PtSe₂(0001) on P-3m1 SnS₂(0001)", "family": "metals on semiconductors and insulators", "design": {"substrate": "SnS2", "film": "PtSe2", "fit": 1}, "method": "One abrupt interface between two stoichiometric slabs in vacuum, at 0 K, with the film strained to the substrate. Indices are on the axes of each space group's standard setting. Each crystal was relaxed beforehand in r²SCAN+rVV10 in VASP. The learned potential PET-MAD ranked its faces and endings, and with D3 chose the arrangement, and but for magnetic metals and some other magnets set the film's thinning and inner displacements and each slab's far face, which DFT holds as they are. r²SCAN+rVV10 in our DFT code (PAW, 480 eV, dipole correction) relaxed up to 6 Å on each side of the interface, and the same atoms of each slab alone, for up to three pairs of endings. The values are those of the pair with the highest work of separation less the cost of its two cuts, which is the potential's less what the bare slabs gain in DFT. Band edges are those of the unstrained bulk crystals in HSE06, plus any spin–orbit shift from r²SCAN in VASP, lined up by the atoms' potentials in each slab's middle, and followed to the interface along any field there.", "check_against_measurements": {"summary": "The barriers were compared with published measurements on 249 pairs, whatever face was measured and with a pair's two barriers related by its measured gap, and were 0.45 eV off for electrons and 0.53 for holes (root mean square), with the largest misses on wide gaps. Their differences between two substrates under one metal beat predicting none, though for electrons only narrowly without the gaps of over 5 eV, but those between two metals on one substrate didn't: they were 0.44 eV off against 0.38, though 70% of those measured at 0.2 eV or more had the right sign. The works were compared with those of 62 pairs, mostly from liquid drops on ceramics or glass and then raised by 28% (the median by which the solid metals' calculated surface energies exceed their liquids' measured surface tensions), and were 0.76 J/m² too high on average, most of all on nitrides, SiC and diamond, and their differences were worse than predicting none (1.04 against 0.54 J/m²). The dipole is unchecked. Where two metals' barriers were calculated to differ by 0.65 eV or more, the measured difference was typically a third of that, so a ranking of metals is the calculation's, and may not hold in real contacts. The 25 electron barriers that were calculated at 0.6 eV or less, with 1.5 eV or more for holes, were 0.5 eV too low on average. About a fifth of the library was added after this comparison: most of its magnets, ordered alloys and semimetals, every crystal of over 24 atoms, and those with Pr, Nd or a noble gas. Eleven electron barriers with those metals, seven of them Cr's, were then 0.77 eV off, or 0.43 without Cr on BN, which was 2.2 eV too low. Three more were stopped unfinished.", "properties": {"electron barrier": {"bar": "missed, with an error in a change of substrate of 0.63 eV, against a bar of 0.40 and 1.31 for predicting no change", "least_change_taken_as_resolved": "0.65 eV"}, "hole barrier": {"bar": "missed, with an error in a change of substrate of 0.80 eV, against a bar of 0.40 and 1.71 for predicting no change", "least_change_taken_as_resolved": "0.8 eV"}}, "failed": {"a barrier's change between two metals on one substrate": "an error of 0.44 eV, against a bar of 0.40 and 0.38 for predicting no change", "work of separation": "an error in a change of 1.04 J/m², against a bar of 0.45 and 0.54 for predicting no change"}}, "known_limit": "Against measurements of liquid metals on crystals with a gap, this method's works of separation did worse than predicting no change. They are those of ideal, clean faces, and can be many times the measured ones, above all on diamond, SiC and nitrides.", "warnings": ["Nothing tests how far the two crystals would react in time, or whether this interface could be grown. Other faces, endings or oxygen contents can give very different values."], "caution": "Some of these results are doubtful; see the notes after them.", "substrate": {"formula": "SnS2", "space_group": "P-3m1", "lattice_lengths_A": [3.664, 3.664, 5.928], "face": "(0001)", "cells_in_the_ending": 1, "outer_planes_before_relaxing": "S, Sn at 1.5 Å, S at 2.9 Å", "on_the_relaxed_bare_face": "each element's outermost atom lies at a depth of 0.0 Å for S and 1.5 Å for Sn", "hse06_gap_eV": 2.28, "r2scan_rvv10_gap_without_spin_orbit_coupling_eV": 1.69, "spin_orbit_coupling_included": true, "bare_ionisation_energy_eV": 7.31, "bare_electron_affinity_eV": 5.03}, "film": {"formula": "PtSe2", "space_group": "P-3m1", "lattice_lengths_A": [3.73, 3.73, 5.346], "face": "(0001)", "cells_in_the_ending": 1, "outer_planes_before_relaxing": "Se, Pt at 1.3 Å, Se at 2.6 Å", "on_the_relaxed_bare_face": "each element's outermost atom lies at a depth of 0.0 Å for Se and 1.3 Å for Pt", "note": "The lattice lengths are the unstrained crystal's, and the bare levels the strained film's.", "bare_work_function_eV": 4.94}, "fit": "1 cell of PtSe₂(0001) on 1 of SnS₂(0001), with [1-210] along [11-20], in 11.6 Å² and 21 atoms; the film is strained by −1.8% and −1.8% in the plane and +2.9% along its normal", "values": {"electron_barrier_eV": 0.25, "hole_barrier_eV": 2.03, "work_of_separation_J_per_m2": 0.31, "shortest_distance_across_A": 3.55, "interface_dipole_eV": -0.34}, "standard_errors": {"electron_barrier_eV": 0.24, "hole_barrier_eV": 0.24, "interface_dipole_eV": 0.24}, "definitions": {"electron_barrier_eV": "The substrate's conduction edge less the Fermi level.", "hole_barrier_eV": "The Fermi level less the substrate's valence edge.", "work_of_separation_J_per_m2": "The energy to part the interface into two relaxed slabs, with the film still strained.", "shortest_distance_across_A": "The shortest distance between an atom of the substrate and one of the film.", "interface_dipole_eV": "How far joining raises the film's levels against the substrate's, from where a common vacuum level puts them.", "standard_errors": "Rough allowances for tied endings, a field in a slab, charge in r²SCAN's bands or a semimetal's gap on the k-mesh. They aren't statistical, and leave out the method's own error."}, "search": ["the learned potential PET-MAD, with D3's dispersion, relaxed 32 placings, and has a work of separation of 0.42 J/m² for this one", "SnS₂ ends, before relaxing and in one cell of its face, in S, Sn at 1.5 Å, S at 2.9 Å", "PtSe₂ ends, before relaxing and in one cell of its face, in Se, Pt at 1.3 Å, Se at 2.6 Å"], "other_endings": [], "bonding": "shortest distance across 3.55 Å (Se–S, the film's atom first); contacts within 1.17 times their covalent radii and 0.7 Å of both atoms' shortest: none", "structure": {"cell_A": [[3.664, 0.0, 0.0], [-1.832, 3.173, 0.0], [0.0, 0.0, 50.4]], "symbols": "S Sn S S Sn S S Sn S S Sn S Se Pt Se Se Pt Se Se Pt Se", "substrate_atoms": 12, "positions_from_the_learned_potential_A": [[1.83, 1.06, 6.69], [0.0, 0.0, 8.15], [-0.0, 2.12, 9.62], [1.83, 1.06, 12.62], [0.0, 0.0, 14.08], [0.0, 2.12, 15.54], [1.83, 1.06, 18.54], [0.0, 0.0, 20.01], [0.0, 2.12, 21.47], [1.84, 1.06, 24.45], [0.01, 0.0, 25.9], [0.01, 2.12, 27.38], [0.02, 2.13, 43.71], [0.02, 0.01, 42.36], [1.85, 1.07, 41.04], [0.02, 2.12, 38.28], [0.02, 0.01, 36.94], [1.85, 1.07, 35.6], [0.02, 2.12, 32.85], [0.02, 0.01, 31.53], [1.85, 1.06, 30.19]], "relaxed_positions_A": [[1.83, 1.06, 6.69], [0.0, 0.0, 8.15], [-0.0, 2.12, 9.62], [1.83, 1.06, 12.62], [0.0, 0.0, 14.08], [0.0, 2.12, 15.54], [1.83, 1.06, 18.54], [0.0, 0.0, 20.01], [0.0, 2.12, 21.47], [1.84, 1.06, 24.43], [0.01, 0.0, 25.89], [0.01, 2.12, 27.36], [0.02, 2.12, 43.78], [0.03, 0.01, 42.43], [1.86, 1.07, 41.11], [0.02, 2.12, 38.35], [0.02, 0.0, 37.01], [1.85, 1.06, 35.67], [0.01, 2.12, 32.89], [0.01, 0.01, 31.56], [1.85, 1.06, 30.22]], "largest_force_eV_per_A": 0.021}, "notes_on_the_results": {"warnings": ["The Fermi level has reached r²SCAN's own conduction band, whose carriers hold it back, so the barriers are less sure. The edges are read just behind the relaxed atoms.", "PtSe₂ has few states at its Fermi level, which its faces, strain or doping can therefore move, and it's calculated without spin–orbit coupling. On this k-mesh its slab shows a gap of 0.49 eV, within which that level is unsure, and the standard errors allow half of it.", "The calculated cell of PtSe₂ differs in shape from its measured one by over 5%, so the fit and the strains may not be the real crystal's."]}, "run_times": ["structure search with the learned potential PET-MAD and D3 (21 atoms): 96 s on 16 vCPUs (AMD EPYC).", "r²SCAN+rVV10 potentials and edges of a bulk crystal in our DFT code (3 atoms): 4 s on 16 vCPUs (AMD EPYC).", "HSE06 band edges of a bulk crystal in our DFT code (3 atoms): 7 s on 16 vCPUs (Intel Xeon).", "r²SCAN+rVV10 relaxation of a slab in our DFT code, 3 runs (9 to 21 atoms): 17 to 169 s each on 16 vCPUs (AMD EPYC, Intel Xeon).", "r²SCAN+rVV10 single point of a slab in our DFT code, 3 runs (9 to 21 atoms): 34 to 158 s each on 16 vCPUs (Intel Xeon)."]}